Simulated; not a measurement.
{"subject": "a clean grain boundary", "material": "Mo (bcc)", "boundary": "Σ27 (115)[1-10] symmetric tilt boundary", "method": "Plane-wave PAW DFT in our DFT code, at 0 K, without vibrations or spin–orbit coupling. The cell is a periodic bicrystal of 84 atoms, with two equivalent boundaries about 13 Å apart. r²SCAN relaxed its atoms (to 0.01 eV/Å, from a shaken start in place of the program's test for saddles) and its third vector, with the other two held at r²SCAN's bulk lattice. The boundary's energy is the bicrystal's excess over the perfect crystal, on the same k-points in the plane. The work of separation is the energy to part one boundary into two faces in the same repeat, so it has no plastic work and no larger reconstruction. The faces are as the cut leaves them, and may keep part of the boundary. r²SCAN relaxed the faces on a coarser mesh, and their energy is on the bicrystal's. The values in PBEsol and RPBE are single points on r²SCAN's structures, scaled evenly to each method's own bulk volume. The bicrystal's mesh has 64 k-points, a Gaussian smearing of 0.15 eV is extrapolated to none, and the smooth cutoff's middle is 450 eV in r²SCAN, 450 eV in PBEsol and 450 eV in RPBE. The search for lower electronic states was on for these energies.", "search": "Potentials only proposed the structures. 663 trials, many with annealing, varied the grains' slide and the boundary's number of atoms, in repeats of up to 2 coincidence cells. Most ran on the learned potential NEP89, and the learned potential PET-MAD ranked the best. The first two searches, which were independent, ended on the same energy. r²SCAN relaxed 7 candidates, and this is the lowest that ended soundly, or the simplest within 0.003 J/m² plus 0.7% of it. The cut is the weakest that the potential found among 65 flat and wavy ones, with the two weakest compared in r²SCAN.", "lab_check": "This sort missed its lab check, of clean boundaries in metals. The median of three of our higher-energy boundaries stood for a polycrystal. The energies were measured hot, and ours are at 0 K. Works of separation are unchecked.", "our_tests": "These are of samples from all our crystals. Of 62 boundaries searched again, about three times as long and from other seeds, 4 fell by 3 to 5% in energy and no other by over 1%. In 30, grains 1.7 times as thick changed the energy by 1.3% on average (at most 6.5%), and the excess volume by 0.03 Å (10% of its mean). Relaxing 13 again, with no symmetry and the program's own tolerances and test for saddles, left 12 within 0.5%, while one grain of the other transformed. On six, VASP's r²SCAN was within 3% of our DFT code's in the work of separation, and in the energy within 4%, or 0.003 J/m² for a twin of 0.02.", "geometry": {"relation": "The upper grain is the lower one turned by 180° about the boundary's normal.", "disorientation_deg": 31.6, "lower_grain's_directions": {"x": "[1-10]", "y": "[55-2]"}, "r²SCAN_lattice_constants_A": [3.151, 3.151, 3.151], "in_series": ["symmetric tilt about [1-10], at 31.6° (the tilt angle, which is 0° on (001))"]}, "boundary_energy_J_m2": {"r²SCAN": 2.289, "PBEsol": 2.244, "RPBE": 2.041}, "work_of_separation_J_m2": {"r²SCAN": 4.49, "PBEsol": 4.78, "RPBE": 3.86}, "agreement": "The methods agree on the sign of the boundary's energy, and span 11% of r²SCAN's value. The methods agree on the sign of the work of separation, and span 20% of r²SCAN's value.", "r²SCAN_form": {"about": "A bond joins atoms within 3.8 Å. An atom is disturbed if its nearest shells, of twelve or more atoms, lie, as a root mean square, over a tenth of the shortest bond from their places in either grain. A hole's radius is the distance from its middle to the nearest nucleus. Counts are for one boundary.", "excess_volume_A3_per_A2": 0.29, "repeat_in_coincidence_cells": 1, "repeat's_area_A2": 51.6, "the_boundary's_plane_is": "no mirror or glide plane", "disturbed_atoms_per_nm2": 33.0, "net_bonds_missing_per_nm2": 9.7, "bonds_cut_in_separation_per_nm2": 56.2, "shortest_distances_A": {"bicrystal": {"Mo–Mo": 2.48}, "bulk": {"Mo–Mo": 2.73}}, "roomiest_hole's_radius_A": {"bicrystal": 2.25, "bulk": 1.76}}, "r²SCAN_sites": {"about": "The 12 most disturbed of the boundary's unlike sites, and then the bulk's.", "columns": ["element", "height_over_the_boundary_A", "in_each_repeat", "bonds", "shortest_bond_A", "mean_bond_A", "voronoi_volume_A3", "bader_charge_e"], "rows": [["Mo", 0.26, 1, 11, 2.48, 2.73, 14.1, -0.24], ["Mo", 0.27, 1, 11, 2.59, 2.78, 15.3, -0.25], ["Mo", 0.24, 1, 14, 2.74, 2.97, 17.1, 0.0], ["Mo", -1.12, 1, 13, 2.62, 2.96, 16.7, -0.09], ["Mo", 0.49, 1, 17, 2.6, 3.16, 19.0, 0.23], ["Mo", 0.74, 1, 16, 2.66, 3.19, 20.0, 0.16], ["Mo", -1.06, 1, 13, 2.57, 2.9, 15.5, -0.09], ["Mo", -1.89, 1, 13, 2.62, 2.99, 17.9, 0.03], ["Mo", 1.62, 1, 13, 2.57, 2.87, 15.3, -0.06], ["Mo", 1.68, 1, 13, 2.62, 2.89, 15.8, -0.04], ["Mo", -1.37, 1, 14, 2.48, 2.96, 16.5, 0.01], ["Mo", -1.71, 1, 13, 2.59, 2.94, 16.9, 0.04], ["Mo", "bulk", null, 14, 2.73, 2.91, 15.6, 0.0]]}, "r²SCAN_other_forms": [{"repeat_in_coincidence_cells": 2, "boundary_energy_J_m2": 2.282, "excess_volume_A3_per_A2": 0.27}, {"repeat_in_coincidence_cells": 1, "boundary_energy_J_m2": 2.374, "excess_volume_A3_per_A2": 0.21}], "r²SCAN_structure": {"about": "The relaxed bicrystal, in Cartesian Å. One boundary lies at z = 13.02, and the other at about 0.", "cell": [[4.456, 0.0, 0.0], [2.228, 11.577, 0.0], [0.0, 0.0, 26.049]], "atoms": ["Mo 2.23 6.39 0.24", "Mo 4.46 4.26 0.26", "Mo 4.46 11.17 0.27", "Mo 4.46 1.67 0.49", "Mo 4.46 8.55 0.74", "Mo 2.23 3.87 1.62", "Mo 2.23 10.72 1.68", "Mo 4.46 6.11 1.96", "Mo 2.23 1.32 2.24", "Mo 2.23 8.20 2.40", "Mo 4.46 3.43 3.00", "Mo 4.46 10.30 3.13", "Mo 2.23 5.64 3.49", "Mo 4.46 0.87 3.75", "Mo 4.46 7.77 3.99", "Mo 2.23 3.00 4.47", "Mo 2.23 9.88 4.65", "Mo 4.46 5.19 5.00", "Mo 2.23 0.45 5.27", "Mo 2.23 7.35 5.54", "Mo 4.46 2.59 5.94", "Mo 4.46 9.47 6.14", "Mo 2.23 4.74 6.52", "Mo 4.46 0.03 6.81", "Mo 4.46 6.90 7.07", "Mo 2.23 2.17 7.46", "Mo 2.23 9.05 7.66", "Mo 4.46 4.31 8.03", "Mo 4.46 11.20 8.31", "Mo 2.23 6.46 8.60", "Mo 4.46 1.77 8.95", "Mo 4.46 8.65 9.13", "Mo 2.23 3.86 9.58", "Mo 2.23 10.78 9.86", "Mo 4.46 6.00 10.10", "Mo 2.23 1.36 10.49", "Mo 2.23 8.22 10.60", "Mo 4.46 3.45 11.14", "Mo 4.46 10.32 11.32", "Mo 2.23 5.44 11.66", "Mo 4.46 0.95 11.91", "Mo 4.46 7.78 11.96", "Mo 4.46 5.19 13.26", "Mo 2.23 7.32 13.28", "Mo 2.23 0.41 13.29", "Mo 2.23 9.90 13.51", "Mo 2.23 3.02 13.76", "Mo 4.46 7.71 14.64", "Mo 4.46 0.86 14.70", "Mo 2.23 5.46 14.99", "Mo 4.46 10.25 15.27", "Mo 4.46 3.38 15.42", "Mo 2.23 8.15 16.03", "Mo 2.23 1.28 16.15", "Mo 4.46 5.94 16.51", "Mo 2.23 10.71 16.78", "Mo 2.23 3.80 17.02", "Mo 4.46 8.57 17.49", "Mo 4.46 1.70 17.67", "Mo 2.23 6.39 18.02", "Mo 4.46 11.13 18.30", "Mo 4.46 4.23 18.56", "Mo 2.23 8.98 18.96", "Mo 2.23 2.11 19.16", "Mo 4.46 6.84 19.55", "Mo 2.23 11.55 19.84", "Mo 2.23 4.67 20.10", "Mo 4.46 9.41 20.48", "Mo 4.46 2.53 20.68", "Mo 2.23 7.27 21.06", "Mo 2.23 0.38 21.33", "Mo 4.46 5.12 21.62", "Mo 2.23 9.81 21.97", "Mo 2.23 2.93 22.15", "Mo 4.46 7.71 22.60", "Mo 4.46 0.79 22.88", "Mo 2.23 5.58 23.13", "Mo 4.46 10.21 23.52", "Mo 4.46 3.36 23.63", "Mo 2.23 8.12 24.16", "Mo 2.23 1.26 24.34", "Mo 4.46 6.14 24.68", "Mo 2.23 10.63 24.93", "Mo 2.23 3.80 24.99"]}, "run_times": ["search for the boundary's low forms, on the learned potential NEP89 (in LAMMPS) and the learned potential PET-MAD, 2 runs: 316 to 337 s each on 16 vCPUs (AMD EPYC).", "r²SCAN relaxation of the bulk, in our DFT code (1 atoms): 12 s on 16 vCPUs (AMD EPYC).", "r²SCAN relaxation of one form of the boundary, with single points of it and of the perfect crystal, in our DFT code, 5 runs (84 atoms): 442 to 824 s each on 16 vCPUs (AMD EPYC).", "r²SCAN relaxation of one form of the boundary, with single points of it and of the perfect crystal, in our DFT code, 2 runs (168 to 170 atoms): 770 to 829 s each on 32 vCPUs (AMD EPYC).", "r²SCAN single points of the bicrystal and the perfect crystal, in our DFT code, 2 runs (84 atoms): 1,413 to 1,472 s each on 16 vCPUs (AMD EPYC).", "search for the weakest cut, on the learned potential PET-MAD (84 atoms): 105 s on 16 vCPUs (AMD EPYC).", "r²SCAN relaxation and single point of the cleaved cell, in our DFT code, 2 runs (84 atoms): 1,696 to 2,239 s each on 16 vCPUs (AMD EPYC).", "PBEsol relaxation of the bulk, in our DFT code (1 atoms): 13 s on 16 vCPUs (AMD EPYC).", "PBEsol single points of the bicrystal and the perfect crystal, in our DFT code (84 atoms): 720 s on 16 vCPUs (AMD EPYC).", "PBEsol single point of the cleaved cell, in our DFT code (84 atoms): 809 s on 16 vCPUs (AMD EPYC).", "RPBE relaxation of the bulk, in our DFT code (1 atoms): 13 s on 16 vCPUs (AMD EPYC).", "RPBE single points of the bicrystal and the perfect crystal, in our DFT code (84 atoms): 651 s on 16 vCPUs (AMD EPYC).", "RPBE single point of the cleaved cell, in our DFT code (84 atoms): 830 s on 16 vCPUs (AMD EPYC).", "r²SCAN single points of the bicrystal and the perfect crystal, in our DFT code (168 atoms): 2,371 s on 32 vCPUs (AMD EPYC)."]}